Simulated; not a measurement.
{"series": "Ions by the loss of F from TaF₃₋ₙClₙ, in the gas", "what_changes": "the number of F ligands that Cl replaces, n", "about": "These values are gathered from the members' own records, and the series may have further members that aren't given here. A pair of members is compared in the methods that have both. The methods disagree on it if two put it in opposite orders, each by more than any stated margin, and it's otherwise too close to tell if one is within that margin. Signs are counted likewise. A percentage is null where the mean size is within the margin. Agreement between methods doesn't show that they're right.", "quantities": [{"quantity": "the threshold at 0 K of dissociative attachment, with the electron on what is lost, in eV", "methods_and_checks": ["A threshold is the least energy that an electron has to bring for the parts at rest, with no barrier or resonance calculated, and a negative one means that the step gives out energy. Single points in PySCF, in a triple-zeta basis with diffuse functions (quadruple zeta for CCSD(T)), on ωB97X-D3(BJ) structures, with a shared spin–orbit shift and, unless the value is vertical, zero-point energy. A member may never have been made. Each ion has the lowest form that any start reached. Other isomers weren't searched for, and may lie lower. Thresholds of attachment aren't checked against measurements."], "members": [{"member": "e⁻ + TaF3 → TaF2 + F⁻", "note": "The methods disagree on the spin of TaF2: the doublet is lower in ωB97M-V, by up to 0.05 eV. The relaxed TaF2 is taken as the quartet in every method.", "ωB97M-V": 3.37, "PBE0-D3(BJ)": 3.1, "r²SCAN-D4": 3.19, "B2GP-PLYP-D3(BJ)": 3.25, "CCSD(T)": 3.25}, {"member": "e⁻ + TaFCl2 → TaCl2 + F⁻", "note": "The methods disagree on the spin of TaCl2: the doublet is lower in ωB97M-V, by up to 0.03 eV. The relaxed TaCl2 is taken as the quartet in every method. The triplet of TaFCl2 lies too close to its singlet to be sure of its spin. Its own record has more doubts.", "ωB97M-V": 3.23, "PBE0-D3(BJ)": 3.02, "r²SCAN-D4": 3.2, "B2GP-PLYP-D3(BJ)": 3.07, "CCSD(T)": 3.07}], "agreement": {"margin": 0.05, "all methods": {"on_each_member's_sign": {"agree": 2, "disagree": 0}, "on_each_pair's_order": {"agree": 0, "disagree": 0, "too_close_to_tell": 1}}, "PBE0-D3(BJ) against ωB97M-V": {"on_each_member's_sign": {"agree": 2, "disagree": 0}, "on_each_pair's_order": {"agree": 1, "disagree": 0}, "mean_difference": -0.24, "mean_absolute_difference_as_percent_of_the_mean_size": 7.3, "mean_absolute_difference_in_changes_between_members_as_percent_of_their_mean_size": 42.9}, "r²SCAN-D4 against ωB97M-V": {"on_each_member's_sign": {"agree": 2, "disagree": 0}, "on_each_pair's_order": {"agree": 0, "disagree": 0, "too_close_to_tell": 1}, "mean_difference": -0.105, "mean_absolute_difference_as_percent_of_the_mean_size": 3.2, "mean_absolute_difference_in_changes_between_members_as_percent_of_their_mean_size": 107.1}, "B2GP-PLYP-D3(BJ) against ωB97M-V": {"on_each_member's_sign": {"agree": 2, "disagree": 0}, "on_each_pair's_order": {"agree": 1, "disagree": 0}, "mean_difference": -0.14, "mean_absolute_difference_as_percent_of_the_mean_size": 4.2, "mean_absolute_difference_in_changes_between_members_as_percent_of_their_mean_size": 28.6}, "CCSD(T) against ωB97M-V": {"on_each_member's_sign": {"agree": 2, "disagree": 0}, "on_each_pair's_order": {"agree": 1, "disagree": 0}, "mean_difference": -0.14, "mean_absolute_difference_as_percent_of_the_mean_size": 4.2, "mean_absolute_difference_in_changes_between_members_as_percent_of_their_mean_size": 28.6}}}, {"quantity": "the threshold at 0 K of dissociative ionisation, in eV", "methods_and_checks": ["A threshold is the least energy that an electron has to bring for the parts at rest, with no barrier or resonance calculated, and a negative one means that the step gives out energy. Single points in PySCF, in a triple-zeta basis with diffuse functions (quadruple zeta for CCSD(T)), on ωB97X-D3(BJ) structures, with a shared spin–orbit shift and, unless the value is vertical, zero-point energy. A member may never have been made. Each ion has the lowest form that any start reached. Other isomers weren't searched for, and may lie lower. The check that follows covers only the members that are marked as within it. On 16 measured thresholds of dissociative ionisation (of halomethanes, three hydrides and three carbonyls), ωB97M-V is off by a mean of 0.25 eV (2.1%), which passes the limit of 3% that was set beforehand, as do its trends."], "members": [{"member": "e⁻ + TaF3 → TaF2⁺ + F + 2 e⁻", "ωB97M-V": 14.69, "PBE0-D3(BJ)": 14.42, "r²SCAN-D4": 14.5, "B2GP-PLYP-D3(BJ)": 14.64, "CCSD(T)": 14.71}, {"member": "e⁻ + TaFCl2 → TaCl2⁺ + F + 2 e⁻", "note": "The triplet of TaFCl2 lies too close to its singlet to be sure of its spin. In ωB97M-V, TaFCl2 is a mixture of spins (⟨S²⟩ is 0.29, against 0.00 for a pure singlet), and no energy is corrected for that.", "ωB97M-V": 14.28, "PBE0-D3(BJ)": 14.0, "r²SCAN-D4": 14.18, "B2GP-PLYP-D3(BJ)": 14.13, "CCSD(T)": 14.24}], "agreement": {"margin": 0.05, "all methods": {"on_each_member's_sign": {"agree": 2, "disagree": 0}, "on_each_pair's_order": {"agree": 1, "disagree": 0}}, "PBE0-D3(BJ) against ωB97M-V": {"on_each_member's_sign": {"agree": 2, "disagree": 0}, "on_each_pair's_order": {"agree": 1, "disagree": 0}, "mean_difference": -0.275, "mean_absolute_difference_as_percent_of_the_mean_size": 1.9, "mean_absolute_difference_in_changes_between_members_as_percent_of_their_mean_size": 2.4}, "r²SCAN-D4 against ωB97M-V": {"on_each_member's_sign": {"agree": 2, "disagree": 0}, "on_each_pair's_order": {"agree": 1, "disagree": 0}, "mean_difference": -0.145, "mean_absolute_difference_as_percent_of_the_mean_size": 1.0, "mean_absolute_difference_in_changes_between_members_as_percent_of_their_mean_size": 22.0}, "B2GP-PLYP-D3(BJ) against ωB97M-V": {"on_each_member's_sign": {"agree": 2, "disagree": 0}, "on_each_pair's_order": {"agree": 1, "disagree": 0}, "mean_difference": -0.1, "mean_absolute_difference_as_percent_of_the_mean_size": 0.7, "mean_absolute_difference_in_changes_between_members_as_percent_of_their_mean_size": 24.4}, "CCSD(T) against ωB97M-V": {"on_each_member's_sign": {"agree": 2, "disagree": 0}, "on_each_pair's_order": {"agree": 1, "disagree": 0}, "mean_difference": -0.01, "mean_absolute_difference_as_percent_of_the_mean_size": 0.2, "mean_absolute_difference_in_changes_between_members_as_percent_of_their_mean_size": 14.6}}}, {"quantity": "the threshold at 0 K of dissociative attachment, with the electron on what remains, in eV", "methods_and_checks": ["A threshold is the least energy that an electron has to bring for the parts at rest, with no barrier or resonance calculated, and a negative one means that the step gives out energy. Single points in PySCF, in a triple-zeta basis with diffuse functions (quadruple zeta for CCSD(T)), on ωB97X-D3(BJ) structures, with a shared spin–orbit shift and, unless the value is vertical, zero-point energy. A member may never have been made. Each ion has the lowest form that any start reached. Other isomers weren't searched for, and may lie lower. Thresholds of attachment aren't checked against measurements."], "members": [{"member": "e⁻ + TaF3 → TaF2⁻ + F", "note": "The methods disagree on the spin of TaF2⁻: the singlet is lower in r²SCAN-D4, by up to 0.10 eV. The relaxed TaF2⁻ is taken as the triplet in every method.", "ωB97M-V": 5.19, "PBE0-D3(BJ)": 5.11, "r²SCAN-D4": 5.4, "B2GP-PLYP-D3(BJ)": 5.22, "CCSD(T)": 5.14}, {"member": "e⁻ + TaFCl2 → TaCl2⁻ + F", "note": "The methods disagree on the spin of TaCl2⁻: the singlet is lower in r²SCAN-D4, by up to 0.10 eV. The relaxed TaCl2⁻ is taken as the triplet in every method. The triplet of TaFCl2 lies too close to its singlet to be sure of its spin. Its own record has more doubts.", "ωB97M-V": 4.86, "PBE0-D3(BJ)": 4.9, "r²SCAN-D4": 5.28, "B2GP-PLYP-D3(BJ)": 4.87, "CCSD(T)": 4.8}], "agreement": {"margin": 0.05, "all methods": {"on_each_member's_sign": {"agree": 2, "disagree": 0}, "on_each_pair's_order": {"agree": 1, "disagree": 0}}, "PBE0-D3(BJ) against ωB97M-V": {"on_each_member's_sign": {"agree": 2, "disagree": 0}, "on_each_pair's_order": {"agree": 1, "disagree": 0}, "mean_difference": -0.02, "mean_absolute_difference_as_percent_of_the_mean_size": 1.2, "mean_absolute_difference_in_changes_between_members_as_percent_of_their_mean_size": 36.4}, "r²SCAN-D4 against ωB97M-V": {"on_each_member's_sign": {"agree": 2, "disagree": 0}, "on_each_pair's_order": {"agree": 1, "disagree": 0}, "mean_difference": 0.315, "mean_absolute_difference_as_percent_of_the_mean_size": 6.3, "mean_absolute_difference_in_changes_between_members_as_percent_of_their_mean_size": 63.6}, "B2GP-PLYP-D3(BJ) against ωB97M-V": {"on_each_member's_sign": {"agree": 2, "disagree": 0}, "on_each_pair's_order": {"agree": 1, "disagree": 0}, "mean_difference": 0.02, "mean_absolute_difference_as_percent_of_the_mean_size": 0.4, "mean_absolute_difference_in_changes_between_members_as_percent_of_their_mean_size": 6.1}, "CCSD(T) against ωB97M-V": {"on_each_member's_sign": {"agree": 2, "disagree": 0}, "on_each_pair's_order": {"agree": 1, "disagree": 0}, "mean_difference": -0.055, "mean_absolute_difference_as_percent_of_the_mean_size": 1.1, "mean_absolute_difference_in_changes_between_members_as_percent_of_their_mean_size": 3.0}}}]}